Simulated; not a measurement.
{"formula": "Mg6Rh2Ag", "space_group": "P-3m1", "property": "optical response and colour of a metal", "method": {"name": "r²SCAN", "program": "dft", "known_error": "In our tests on 21 metals, its reflectance near 633 nm missed the measured one by 4 percentage points in the median, but by 19 to 28 in copper, TiN and AuAl₂, and in an earlier test by 38 in VN."}, "notes": ["The spectrum is that of independent particles, without local fields or spin–orbit coupling. The free electrons' damping isn't calculated, but taken as 0.1 eV. The transitions between bands are smeared by 0.1 eV, and their lifetimes, which would smooth peaks and dips, are left out.", "A reflectance is a flat surface's at normal incidence, and the colour is that of its mirror reflection in daylight. They and ε are means over polarisations. The film is free-standing and has that mean ε, and the sunlight is AM1.5G. The sphere is far smaller than the wavelength, and a value for a range is a mean over photon energy. The dip is the lowest clear local minimum from 390 to 750 nm, and its place is only rough.", "The lowest plasmon is taken as the first energy at which ε₁ rises through zero with an ε₂ under 2, or under 5 if that zero is sharp. The strongest peak of energy loss can lie far higher. Over 8 eV ε₁ often grazes zero, so the plasmon can be many eV wide, and another zero could have counted. Its energy hasn't been tested against measurement."], "values": {"unscreened_plasma_energy_of_free_electrons_eV": 5.55, "least_unscreened_plasma_energy_over_polarisations_eV": 5.29, "polarisation_of_plasmon_and_onset": "none, as they are those of the mean ε", "lowest_plasmon_eV": 11.97, "interband_onset_eV": null, "reflectance_percent": {"450 nm": 52, "550 nm": 49, "633 nm": 54, "650 nm": 55}, "permittivity_at_633_nm": {"ε1": -4.5, "ε2": 11}, "dip_in_reflectance": {"wavelength_nm": 560, "reflectance_percent": 49}, "interband_ε2": {"0.5 eV": 78, "0.75 eV": 39, "1 eV": 23, "1.25 eV": 13, "1.5 eV": 11, "2 eV": 11, "3 eV": 13, "5 eV": 4.5}, "plasmonic_quality_−ε1/ε2_at_633_nm": 0.39, "colour_CIELAB": {"L*": 76, "a*": 3, "b*": -2, "C*": 3}, "sunlight_absorbed_by_an_opaque_piece_percent": 33, "daylight_through_a_10_nm_film_percent": 34, "width_of_hyperbolic_range_eV": 0.0, "absorption_of_a_small_sphere_in_water_um2_per_um3": {"400 to 700 nm": 20, "700 to 1350 nm": 6.1}, "mean_interband_ε2_from_800_to_2500_nm": 28}, "structure": {"cell": {"a": 4.576, "c": 8.531}, "sites": [["Mg", "2c", 0, 0, 0.3076], ["Mg", "2d", "1/3", "2/3", 0.0997], ["Mg", "2d", "1/3", "2/3", 0.4404], ["Rh", "2d", "1/3", "2/3", 0.7633], ["Ag", "1a", 0, 0, 0]], "relaxed_in": "r²SCAN", "starting_structure": "a calculated one from the Alexandria database"}, "ground_state": {"method": "r²SCAN", "program": "dft", "energy_above_hull_meV_per_atom": 46, "magnetic_order": "none"}, "notes_on_the_results": {"notes": ["The free electrons' plasma energy is 5.55 eV (5.7 across c and 5.3 along c). With the transitions between bands, the lowest plasmon lies at 11.97 eV, where the mean ε₁ rises through zero and ε₂, with the free electrons' part, is 0.92.", "Up to 8 eV, the mean ε₂ of the transitions between bands has a local peak of 13 at 2.8 eV. It is already over 1 at 0.3 eV, the lowest energy that is looked at, so no onset is given. A clear window, in which it stays under 1 just above the plasmon, is looked for only where the plasmon lies under 5 eV.", "At 633 nm, depending on the polarisation, it reflects 56% across c and 48% along c, a contrast of 8 points.", "The absorption of a small sphere of it in water has no strong, clear peak between 0.5 and 5 eV, but rises to 107 μm² per μm³ by 5 eV. The sphere's plasmon needs ε₁ near −3.5 and a small ε₂.", "From 2.13 eV to 2.52 eV, ε₁ is negative for one polarisation and positive for another. But to count as hyperbolic it has to be larger in size than ε₂ in both, and no such range is 0.05 eV wide. Within that stretch it comes nearest at 2.30 eV, where ε is −3.5 + 13i across c and 1.7 + 12i along c."]}, "run_times": {"this_property": ["r²SCAN single point with independent-particle optics (9 atoms, 450 k-points, 116 bands, k·p interpolation between the k-points): 73 s on 4 vCPUs (AMD EPYC)."]}}